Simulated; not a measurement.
{"material": "amorphous Ta₂O₅", "defect": "Pd in place of Ta", "method": "These results are calculated by density functional theory, in the hybrid HSE06 unless a key names another functional. The film is modelled by 6 periodic cells, with no surface, which were chosen from 8 for a low energy and a wide gap. First the learned potential PET-MAD-S 1.6 quenched them from the melt at about 70 K/ps, with springs to keep hot anions from pairing. r²SCAN then aged each by keeping whichever of over 100 local disturbances lowered it, and r²SCAN+rVV10 relaxed it to zero stress. Plain r²SCAN then relaxed its atoms once more. Each site is a random Ta atom of a cell. The film only relaxes about the defect, and isn't melted or annealed with it, so an impurity that was there during growth may be bonded otherwise. Our plane-wave PAW DFT code relaxed each charge at fixed volume and spin, first in r²SCAN (500 eV) from distorted starts and from the neighbouring charges' structures, and then in HSE06 (450 eV) from the best of those, at Γ. Spin–orbit coupling and zero-point motion are left out. Charged cells have Kumagai and Oba's correction, and vertical levels that of Gake et al., both in our own code, with the film's dielectric constants from perturbation theory in r²SCAN, at Γ in one to three of its cells.", "known_error": "In our tests, mostly on vacancies, H and main-group guests in oxides and nitrides, a site's thermodynamic level in HSE06 moved by 0.05 eV in VASP at the same structures (root mean square), by 0.2 in a cell four times as large, and by 0.2 with 60% more starts, which moved a mean of six sites by 0.1. Most hardly moved, and a few by 1 eV or more. Those starts moved HSE06's vertical levels by 0.4 eV, and formation energies in both HSE06 and r²SCAN by 0.2, apart from two sites in Si₃N₄. Where we compared them, HSE06's gaps of such cells lay from about 1.5 eV under measured ones (SiO₂ and AlN) to about 1 over (Nb₂O₅), so whether a level near an edge is in a real film's gap isn't settled.", "check_against_measurements": "In HSE06, eleven vertical levels in amorphous oxides were 0.9 eV from measured absorption, photoemission and detrapping energies (root mean square), which misses our bar of 0.6, though an absorption also has the attraction that these leave out. The error in a change was 1.2 eV, against 2.1 for predicting none. HSE06's thermodynamic levels in two silicate glasses failed against redox potentials in melts: under 80% of pairs were in order, and changes were worse than predicting none. A melt compensates each charge and these cells don't, and the errors follow the defect's charge, by about 1 eV for each unit.", "definitions": "A level is the Fermi level at which two relaxed charges are equal in energy, whatever barrier lies between them. A vertical level keeps the atoms of its first charge, and has no attraction between electron and hole. Each method's edges are its own highest filled and lowest empty levels of the same cell with nothing added. They can be tail states, and they and the film's own traps can lie on the miscoordinated atoms that a fast quench leaves. U is the level at which a charge gains an electron less that at which it loses one. It is given only at sites where every carrier is on or beside the defect, and the spin on the Pd changes in both steps with no bond between anions made or broken, so its mean needn't be the difference of the mean levels. A carrier counts as spread if under about half of it lies in a sphere of 15 atoms' volume. So small a cell can't hold a shallow, hydrogen-like state. A state with no unpaired electron is spin-restricted. Each method has its own state of each charge, which is the lowest that it found, except that one with a spread carrier has to be 0.7 eV lower to count, and one with a carrier trapped elsewhere 0.5 eV. Charges that weren't tried can be lower, as the film itself can trap further carriers. A bond is any contact within 0.45 Å of the covalent radii's sum that no third atom bridges at over 80°. Formation energies have the Fermi level at the method's own valence edge, and exchange atoms with fcc Pd and bcc Ta. They leave out what the glass itself gained, where undoing the defect shows a gain. If the Pd held all the change, its formal valence would be the charge plus 5.", "charges_tried": ["0", "−1", "−2", "−3", "−4"], "charges_left_out_as_too_large_for_the_cell": ["−5"], "sites": 6, "levels": [{"charges": "0/−1", "above_valence_edge_in_hse06_ev": {"mean": 1.74, "standard_deviation": 0.29, "sites": 6}, "below_conduction_edge_in_hse06_ev": {"mean": 3.15, "standard_deviation": 0.23, "sites": 6}, "above_valence_edge_by_site_in_hse06_ev": [1.58, 1.35, 1.84, 2.21, 1.71, 1.74], "above_valence_edge_in_r2scan_ev": {"mean": 0.74, "standard_deviation": 0.25, "sites": 6}, "notes_on_hse06": ["At 4 of the 6 sites the spin changes on the atoms beside the Pd, and hardly on the Pd itself."]}, {"charges": "−1/−2", "above_valence_edge_in_hse06_ev": {"mean": 2.07, "standard_deviation": 0.44, "sites": 6}, "below_conduction_edge_in_hse06_ev": {"mean": 2.81, "standard_deviation": 0.46, "sites": 6}, "above_valence_edge_by_site_in_hse06_ev": [2.65, 2.24, 1.47, 1.69, 2.36, 2.02], "above_valence_edge_in_r2scan_ev": {"mean": 1.48, "standard_deviation": 0.43, "sites": 6}}, {"charges": "−2/−3", "above_valence_edge_in_hse06_ev": {"mean": 2.43, "standard_deviation": 0.31, "sites": 6}, "below_conduction_edge_in_hse06_ev": {"mean": 2.46, "standard_deviation": 0.33, "sites": 6}, "above_valence_edge_by_site_in_hse06_ev": [3.05, 2.31, 2.24, 2.35, 2.36, 2.24], "above_valence_edge_in_r2scan_ev": {"mean": 1.82, "standard_deviation": 0.29, "sites": 6}}, {"charges": "−3/−4", "above_valence_edge_in_hse06_ev": {"mean": 4.2, "standard_deviation": 0.47, "sites": 6}, "below_conduction_edge_in_hse06_ev": {"mean": 0.69, "standard_deviation": 0.5, "sites": 6}, "above_valence_edge_by_site_in_hse06_ev": [4.77, 3.57, 4.7, 4.13, 4.19, 3.82], "above_valence_edge_in_r2scan_ev": {"mean": 3.39, "standard_deviation": 0.43, "sites": 6}}, {"charges": "0/−2", "above_valence_edge_in_hse06_ev": {"mean": 1.91, "standard_deviation": 0.17, "sites": 6}, "below_conduction_edge_in_hse06_ev": {"mean": 2.98, "standard_deviation": 0.15, "sites": 6}, "above_valence_edge_by_site_in_hse06_ev": [2.12, 1.8, 1.66, 1.95, 2.04, 1.88], "above_valence_edge_in_r2scan_ev": {"mean": 1.11, "standard_deviation": 0.24, "sites": 6}}, {"charges": "−1/−3", "above_valence_edge_in_hse06_ev": {"mean": 2.25, "standard_deviation": 0.35, "sites": 6}, "below_conduction_edge_in_hse06_ev": {"mean": 2.64, "standard_deviation": 0.37, "sites": 6}, "above_valence_edge_by_site_in_hse06_ev": [2.85, 2.28, 1.85, 2.02, 2.36, 2.13], "above_valence_edge_in_r2scan_ev": {"mean": 1.65, "standard_deviation": 0.34, "sites": 6}}], "vertical_levels": [{"from_charge": "0", "to_charge": "−1", "above_valence_edge_in_hse06_ev": {"mean": 3.24, "standard_deviation": 0.36, "sites": 6}, "below_conduction_edge_in_hse06_ev": {"mean": 1.64, "standard_deviation": 0.32, "sites": 6}, "above_valence_edge_by_site_in_hse06_ev": [2.91, 2.78, 3.5, 3.74, 3.2, 3.33]}, {"from_charge": "−1", "to_charge": "0", "above_valence_edge_in_hse06_ev": {"mean": 0.29, "standard_deviation": 0.35, "sites": 5}, "below_conduction_edge_in_hse06_ev": {"mean": 4.62, "standard_deviation": 0.28, "sites": 5}, "above_valence_edge_by_site_in_hse06_ev": [0.31, 0.3, null, 0.84, 0.0, -0.01], "notes_on_hse06": ["At 1 of the 6 sites there is no value, as a carrier lay away from the defect, the orbital nearest the gap wasn't the defect's, the changed state wasn't found on it, or a calculation failed. The mean leaves such sites out.", "At 1 of the 6 sites it lies within the valence band."]}, {"from_charge": "−1", "to_charge": "−2", "above_valence_edge_in_hse06_ev": {"mean": 3.6, "standard_deviation": 0.68, "sites": 6}, "below_conduction_edge_in_hse06_ev": {"mean": 1.29, "standard_deviation": 0.63, "sites": 6}, "above_valence_edge_by_site_in_hse06_ev": [4.24, 3.8, 2.39, 4.15, 3.7, 3.29]}, {"from_charge": "−2", "to_charge": "−1", "above_valence_edge_in_hse06_ev": {"mean": 0.71, "standard_deviation": 0.24, "sites": 6}, "below_conduction_edge_in_hse06_ev": {"mean": 4.17, "standard_deviation": 0.26, "sites": 6}, "above_valence_edge_by_site_in_hse06_ev": [0.72, 0.44, 0.64, 0.57, 1.12, 0.78]}, {"from_charge": "−2", "to_charge": "−3", "above_valence_edge_in_hse06_ev": {"mean": 3.86, "standard_deviation": 0.36, "sites": 6}, "below_conduction_edge_in_hse06_ev": {"mean": 1.02, "standard_deviation": 0.39, "sites": 6}, "above_valence_edge_by_site_in_hse06_ev": [4.09, 3.51, 3.7, 3.5, 4.4, 3.96]}, {"from_charge": "−3", "to_charge": "−2", "above_valence_edge_in_hse06_ev": {"mean": 1.23, "standard_deviation": 0.36, "sites": 6}, "below_conduction_edge_in_hse06_ev": {"mean": 3.66, "standard_deviation": 0.37, "sites": 6}, "above_valence_edge_by_site_in_hse06_ev": [1.92, 1.08, 1.1, 1.27, 1.09, 0.91]}, {"from_charge": "−3", "to_charge": "−4", "above_valence_edge_in_hse06_ev": {"mean": 5.24, "standard_deviation": 0.14, "sites": 2}, "below_conduction_edge_in_hse06_ev": {"mean": -0.36, "standard_deviation": 0.13, "sites": 2}, "above_valence_edge_by_site_in_hse06_ev": [null, null, null, null, 5.34, 5.14], "notes_on_hse06": ["At 4 of the 6 sites there is no value, as a carrier lay away from the defect, the orbital nearest the gap wasn't the defect's, the changed state wasn't found on it, or a calculation failed. The mean leaves such sites out.", "At 2 of the 6 sites it lies within the conduction band."]}, {"from_charge": "−4", "to_charge": "−3", "above_valence_edge_in_hse06_ev": {"mean": 2.75, "standard_deviation": 0.47, "sites": 6}, "below_conduction_edge_in_hse06_ev": {"mean": 2.14, "standard_deviation": 0.52, "sites": 6}, "above_valence_edge_by_site_in_hse06_ev": [2.88, 2.29, 3.57, 2.49, 2.85, 2.4]}], "u_by_charge_in_hse06_ev": {"−2": {"mean": 0.29, "standard_deviation": 0.31, "sites": 5}, "−3": {"mean": 1.77, "standard_deviation": 0.39, "sites": 6}}, "states_in_hse06": [{"charge": "0", "sites_by_where_its_carriers_lie": {"on or beside the defect": 6}, "sites_where_it_is_the_lowest_of_the_charges_tried_somewhere_in_the_gap": 6, "sites_by_unpaired_electrons": {"1": 6}, "sites_by_element_with_most_spin": {"O": 5, "Pd": 1}, "sites_with_a_new_bond_between_anions": {"O–O": 4}, "spin_on_the_added_Pd_where_the_state_has_unpaired_electrons": {"mean": 0.15, "standard_deviation": 0.27, "sites": 6}, "bonds_of_the_added_Pd": {"O": {"mean_number": 4.8, "mean_length_angstrom": 2.0}}, "formation_energy_in_r2scan_ev": {"mean": 11.27, "standard_deviation": 0.36, "sites": 6}}, {"charge": "−1", "sites_by_where_its_carriers_lie": {"on or beside the defect": 6}, "sites_where_it_is_the_lowest_of_the_charges_tried_somewhere_in_the_gap": 4, "sites_by_unpaired_electrons": {"0": 5, "2": 1}, "sites_by_element_with_most_spin": {"O": 1}, "sites_with_a_new_bond_between_anions": {"O–O": 1}, "spin_on_the_added_Pd_where_the_state_has_unpaired_electrons": {"mean": 0.74, "sites": 1}, "bonds_of_the_added_Pd": {"O": {"mean_number": 5.0, "mean_length_angstrom": 1.98}}, "formation_energy_in_r2scan_ev": {"mean": 12.01, "standard_deviation": 0.55, "sites": 6}}, {"charge": "−2", "sites_by_where_its_carriers_lie": {"on or beside the defect": 6}, "sites_where_it_is_the_lowest_of_the_charges_tried_somewhere_in_the_gap": 5, "sites_by_unpaired_electrons": {"1": 6}, "sites_by_element_with_most_spin": {"Pd": 4, "O": 2}, "spin_on_the_added_Pd_where_the_state_has_unpaired_electrons": {"mean": 0.52, "standard_deviation": 0.16, "sites": 6}, "bonds_of_the_added_Pd": {"O": {"mean_number": 4.7, "mean_length_angstrom": 2.0}}, "formation_energy_in_r2scan_ev": {"mean": 13.5, "standard_deviation": 0.59, "sites": 6}}, {"charge": "−3", "sites_by_where_its_carriers_lie": {"on or beside the defect": 6}, "sites_where_it_is_the_lowest_of_the_charges_tried_somewhere_in_the_gap": 6, "sites_by_unpaired_electrons": {"0": 6}, "bonds_of_the_added_Pd": {"O": {"mean_number": 4.0, "mean_length_angstrom": 1.99}}, "formation_energy_in_r2scan_ev": {"mean": 15.31, "standard_deviation": 0.8, "sites": 6}}, {"charge": "−4", "sites_by_where_its_carriers_lie": {"on or beside the defect": 6}, "sites_where_it_is_the_lowest_of_the_charges_tried_somewhere_in_the_gap": 6, "sites_by_unpaired_electrons": {"1": 6}, "sites_by_element_with_most_spin": {"Pd": 6}, "spin_on_the_added_Pd_where_the_state_has_unpaired_electrons": {"mean": 0.75, "standard_deviation": 0.02, "sites": 6}, "bonds_of_the_added_Pd": {"O": {"mean_number": 4.0, "mean_length_angstrom": 2.16}}, "formation_energy_in_r2scan_ev": {"mean": 18.7, "standard_deviation": 1.01, "sites": 6}}], "film": {"cells": 6, "atoms_in_a_cell": {"O": 75, "Ta": 30}, "atoms_of_all_its_cells_by_number_of_bonds_in_r2scan": {"O": {"2": 305, "3": 144, "4": 1}, "Ta": {"4": 2, "5": 50, "6": 109, "7": 18, "8": 1}}, "density_in_r2scan_rvv10_g_per_cm3": 7.66, "static_dielectric_constant_in_r2scan": 22.49, "electronic_dielectric_constant_in_r2scan": 4.44, "gap_in_hse06_ev": 4.88, "gap_in_r2scan_ev": 3.78, "cells_found_to_trap_one_hole_stably_with_nothing_added_in_hse06": "6 of 6", "level_of_that_hole_above_valence_edge_in_hse06_ev": {"mean": 1.01, "standard_deviation": 0.08, "sites": 6}, "cells_found_to_trap_one_electron_stably_with_nothing_added_in_hse06": "6 of 6", "level_of_that_electron_above_valence_edge_in_hse06_ev": {"mean": 4.6, "standard_deviation": 0.14, "sites": 6}}, "run_times": ["a batch of r²SCAN relaxations in our DFT code, 168 runs (105 atoms): 13 to 745 s each on 16 vCPUs (AMD EPYC, Intel Xeon).", "a batch of HSE06 relaxations in our DFT code, 52 runs (105 atoms): 47 to 2,521 s each on 16 vCPUs (AMD EPYC).", "a batch of HSE06 single points in our DFT code, 6 runs (105 atoms): 385 to 562 s each on 16 vCPUs (AMD EPYC)."]}